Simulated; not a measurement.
{"formula": "La2Mn2C3", "space_group": "C2/m", "property": "magnetic ground state among collinear orders", "method": {"name": "r²SCAN", "program": "dft", "known_error": "On metals of V to Ni other than oxides and halides in our tests, it told rightly whether a magnet has a net moment or is an antiferromagnet in 82 of 96, made strong magnets' net moments 14% too large on average, and gave moments to 13 of 22 that have no magnetic order. Its competing phases and elements may have used any of our builds. Put on one zero, their energies agreed within 0.13 meV per atom in nine of ten, but about one magnetic run in fifty ended in another state."}, "notes": ["The moments are spins alone, and a site's is that within a sphere whose radius is about 0.4 of its atom's shortest bond.", "A label such as C2 counts that element's sites, in the structure's order.", "Plain r²SCAN's moments in the antiferromagnetic metals that we tested were about right where the measured ones are large, but 1 to 2 μB too high where those are about 2 μB or less. Plain r²SCAN also gives moments, small or large, to many metals that have no magnetic order."], "caution": "Some of these results are doubtful; see the notes after them.", "structure": {"cell": {"a": 11.596, "b": 3.527, "c": 6.593, "beta": 130.59}, "sites": [["La", "4i", 0.431, 0, 0.1924], ["Mn", "4i", 0.1993, 0, 0.3193], ["C", "2a", 0, 0, 0], ["C", "4i", 0.2062, 0, 0.6313]], "relaxed_in": "r²SCAN", "starting_structure": "a guess, made by putting other elements into a known structure and scaling its cell"}, "values": {"magnetic_order": "antiferromagnetic", "kind_of_order_is_decided_in_this_method": true, "net_moment_μB_per_formula_unit": 0.0, "site_moments_μB": {"Mn": [1.62, -1.62], "C2": [0.07, -0.07]}, "list_of_orders": [{"order": "the ground state's order (spins opposed in all of the Mn–Mn pairs at 2.55 Å, all at 3.71 Å and all at 5.35 Å)", "energy_meV_per_magnetic_atom": -91}, {"order": "spins opposed in none of the Mn–Mn pairs at 2.55 Å, all at 3.71 Å and all at 5.35 Å", "energy_meV_per_magnetic_atom": -45}, {"order": "spins opposed in all of the Mn–Mn pairs at 2.55 Å, none at 3.71 Å and none at 5.35 Å", "energy_meV_per_magnetic_atom": -36}, {"order": "spins opposed in none of the Mn–Mn pairs at 2.55 Å, none at 3.71 Å and all at 5.35 Å (1.3 μB on Mn)", "energy_meV_per_magnetic_atom": -18.6}, {"order": "parallel spins (1.2 μB on Mn)", "energy_meV_per_magnetic_atom": 0}]}, "ground_state": {"method": "r²SCAN", "program": "dft", "energy_above_hull_meV_per_atom": 91}, "notes_on_the_results": {"notes": ["By their coarse meshes of k-points, the list's energies can be several meV off.", "The crystal's relaxation moved far from the starting structure.", "Another structure of this formula, one from Alexandria in space group C2/m too but with its atoms arranged differently, lies 7 meV per atom below the crystal.", "Spins are opposed in all of the Mn–Mn pairs at 2.55 Å and in none at 3.53 Å. The spins form alternating (001) layers, 1.8 to 3.2 Å apart.", "This is the lowest state found from 30 collinear starts. The list's distances and energies, per Mn, are from rougher runs with fewer k-points, on one structure close to the final one. With the two compared states relaxed and with the full k-points, this state lies 63 meV per Mn below parallel spins. The list leaves out further states, from +37 up."]}}